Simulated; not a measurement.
{"formula": "Ba3Cu2Zn4", "space_group": "P-6m2", "property": "Bader charges", "method": {"name": "r²SCAN, with Bader's analysis of the density", "program": "our DFT code", "known_error": "In our tests on over 100 crystals, our DFT code's and VASP's mean charges of an element differed by 0.01 e in the median, and by about 0.3 e at most, in perchlorates, where our DFT code's match a calculation with all the electrons."}, "notes": ["Sites are numbered by element in the order of the structure's list, and are given only where an element's atoms differ by 0.05 e or more.", "A Bader charge is not an oxidation state: in a salt it's usually smaller, and in an alloy it also counts how the atoms share the space.", "Our own script averages the atoms' charges, and gives any maximum of the density on a bond between two like atoms of a non-metal or metalloid to those atoms.", "Electrons between the atoms, as in an electride, count as an atom's unless the density has a maximum there."], "structure": {"cell": {"a": 4.504, "c": 27.669}, "sites": [["Ba", "2g", 0, 0, 0.0771], ["Ba", "2g", 0, 0, 0.2502], ["Ba", "2g", 0, 0, 0.4146], ["Cu", "1c", "1/3", "2/3", 0], ["Cu", "1e", "2/3", "1/3", 0], ["Cu", "2h", "1/3", "2/3", 0.3323], ["Zn", "1d", "1/3", "2/3", 0.5], ["Zn", "1f", "2/3", "1/3", 0.5], ["Zn", "2h", "1/3", "2/3", 0.1642], ["Zn", "2i", "2/3", "1/3", 0.1644], ["Zn", "2i", "2/3", "1/3", 0.3324]], "relaxed_in": "r²SCAN", "starting_structure": "a calculated one from the Alexandria database"}, "values": {"mean_charges_e": {"Ba": 1.16, "Cu": -0.66, "Zn": -0.54}, "charges_of_unlike_sites_e": {"Cu1": -0.63, "Cu2": -0.63, "Cu3": -0.7, "Zn1": -0.56, "Zn2": -0.58, "Zn3": -0.55, "Zn4": -0.57, "Zn5": -0.46}, "mean_basin_volumes_Å3": {"Ba": 29.5, "Cu": 24.7, "Zn": 26.3}}, "ground_state": {"method": "r²SCAN", "program": "our DFT code", "energy_above_hull_meV_per_atom": 52, "magnetic_order": "none"}, "run_times": {"this_property": ["Our DFT code, r²SCAN single point with Bader charges (18 atoms, 242 k-points): 75 s on 16 vCPUs (Intel Xeon)."]}}